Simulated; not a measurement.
{"formula": "Sc2Se3", "space_group": "C2/m", "property": "point defect", "of": {"defect": "Zr on Sc's site", "site": ["Sc", "4g", 0, 0.3339, 0]}, "method": {"name": "HSE06 supercell at one k-point, with the atoms held where r²SCAN left them after a search in PBEsol, and corrected for its size", "program": "VASP 6.6.1, with our DFT code for the band gap and the permittivities, and pydefect 0.10.1 for the correction"}, "notes": ["Only the nearest neighbours are listed, so longer bonds may be left out.", "A shallow level's depth isn't the hybrid's own, since the model takes its mass and permittivity from the study in r²SCAN."], "caution": "Some of these results are doubtful; see the notes after them.", "values": {"host_band_gap_eV": 1.4, "stable_charges": [1, 0], "transition_levels": [{"charges": "+1/0", "above_valence_band_eV": 1.39, "below_conduction_band_eV": 0.01, "kind": "shallow donor"}]}, "structure": {"cell": {"a": 6.67, "b": 11.542, "c": 6.666, "beta": 109.55}, "sites": [["Sc", "2a", 0, 0, 0], ["Sc", "2d", 0, 0.5, 0.5], ["Sc", "4g", 0, 0.3339, 0], ["Se", "4i", 0.2565, 0, 0.7514], ["Se", "8j", 0.2487, 0.3362, 0.7553]], "relaxed_in": "r²SCAN", "starting_structure": "a calculated one from the Alexandria database"}, "ground_state": {"method": "r²SCAN", "program": "our DFT code", "energy_above_hull_meV_per_atom": 0, "magnetic_order": "none"}, "notes_on_the_results": {"notes": ["Charges from +1 to −3 were calculated, in a supercell of 50 atoms whose images lie 10.9 Å apart. There, at one mean-value k-point, away from Γ, VASP relaxed 20 defect structures with PBEsol, and then, with r²SCAN, the best at each charge that the defect held. A relaxation stops, often at its first step in the second functional, once it is predicted to gain under 4 meV more in the first or 8 meV in the second, and that gain is counted. One that runs out of steps may have up to 50 meV left. The size correction (after Kumagai and Oba) uses a static permittivity of 22 to 24 by axis. Of three sites it is on the one that is lowest at a charge of +1, by 0.05 and 0.08 eV in PBEsol. Its other charges were started only there, and on another site its levels may differ.", "VASP then ran HSE06 on three of the defect's structures and on the perfect cell, with the atoms held. Those are the states that were stable in r²SCAN or might become so, with any other spin that lay lowest in PBEsol but that neither of the two could hold, and the hybrid hasn't tested any other charge. The valence-band top is the perfect cell's highest level, moved by r²SCAN's step from its k-point to the true top, and the gap of 1.4 eV is HSE06's by our DFT code.", "As the Fermi level rises through the gap, the defect's charge goes from +1 to 0. (+1/0) is shallow: no deeper state of its electron was found, and a hydrogen-like model with a calculated band mass of 0.44 free-electron masses binds it by roughly 0.012 eV. No negative state was found to be stable in the gap (though the crossing (+1/−1) lies only 0.13 eV inside the conduction band).", "Counting from the valence-band top, the study from r²SCAN's energies, in the same gap, has (+1/0) shallow, about 0.012 eV from the conduction-band bottom by a hydrogen-like model.", "At a charge of +1, it has 6 Se at 2.70 Å, where Sc had 6 Se at 2.69 to 2.74 Å.", "Where Zr has a partly filled d or f shell, its levels are less sure, since its structures and spins come from semilocal functionals, and a hybrid too can misplace such a shell. At a charge of −1 the extra electrons spread widely from each of the search's usual starting structures that settled in PBEsol, whose conduction band lies too low. So four distorted starting structures were relaxed again at a k-point where that band lies 0.36 eV higher. None gave a settled structure with those electrons localised in the gap. A DX centre isn't ruled out.", "Another form of this crystal is 2 meV per atom lower, so this one may be unstable to a distortion that this supercell can't hold.", "The remaining notes are on the crystal's structure and ground state.", "At its size, the gap in r²SCAN is typically 20 to 40% too narrow, by our tests, and can be under half the real one."], "on_the_method": {"known_error": "Twenty donors' levels were 0.13 eV from measured ones on average, but the eight deeper than 0.1 eV were 0.3 off and the worst 1.2."}}, "run_times": {"this_property": ["Our DFT code, r²SCAN single point (10 atoms, 36 k-points): 6 s on 4 vCPUs (AMD EPYC).", "Our DFT code, HSE06 single point (10 atoms, 4×4×4 k-mesh): 45 s on 16 vCPUs (AMD EPYC).", "Our DFT code, r²SCAN single point with band energies (10 atoms, 84 k-points, bands at 4 k-points): 13 s on 4 vCPUs (AMD EPYC).", "Our DFT code, r²SCAN DFPT Γ-point phonons, permittivity and Born charges with their ground state (10 atoms, 4×4×4 k-mesh, 6×6×6 k-mesh for the density and further k-points of its own for the field's response): 92 s on 16 vCPUs (AMD EPYC).", "pydefect, finite-size charge corrections, 25 runs: 2 to 3 s each on 4 vCPUs (AMD EPYC), summing to 65 s.", "Its runs, timed or not, include those on the perfect crystal, and the semilocal search for the defect's structures."]}}